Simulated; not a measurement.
{"formula": "Ca2Mg2GeSi", "space_group": "P4mm", "property": "point defect", "of": {"defect": "interstitial H"}, "method": {"name": "HSE06 supercell at one k-point, with the atoms held where r²SCAN left them after a search in PBEsol, and corrected for its size", "program": "VASP 6.6.1, with our DFT code for the band gap and the permittivities, and pydefect 0.10.1 for the correction", "known_error": "Hydrogen's levels were 0.09 eV from measured ones on average in eight semiconductors."}, "notes": ["Only its likeliest places were calculated, so a lower one may have been missed. Only the nearest neighbours are listed, so longer bonds may be left out.", "A shallow level's depth isn't the hybrid's own, since the model takes its mass and permittivity from the study in r²SCAN."], "caution": "Some of these results are doubtful; see the notes after them.", "values": {"host_band_gap_eV": 0.5, "stable_charges": [0, -1], "transition_levels": [{"charges": "0/-1", "above_valence_band_eV": 0.01, "below_conduction_band_eV": 0.48, "kind": "shallow acceptor"}]}, "structure": {"cell": {"a": 4.391, "c": 7.295}, "sites": [["Ca", "1a", 0, 0, 0], ["Ca", "1b", 0.5, 0.5, 0.3086], ["Mg", "2c", 0.5, 0, 0.6554], ["Ge", "1a", 0, 0, 0.4214], ["Si", "1b", 0.5, 0.5, 0.8853]], "relaxed_in": "r²SCAN", "starting_structure": "a calculated one from the Open Quantum Materials Database"}, "ground_state": {"method": "r²SCAN", "program": "our DFT code", "energy_above_hull_meV_per_atom": 24, "magnetic_order": "none"}, "notes_on_the_results": {"notes": ["Charges from +1 to −1 were calculated, in a supercell of 48 atoms whose images lie 11.4 Å apart. There, at one mean-value k-point, away from Γ, VASP relaxed twelve defect structures with PBEsol, and then, with r²SCAN, the best at each charge that the defect held. A relaxation stops, often at its first step in the second functional, once it is predicted to gain under 4 meV more in the first or 8 meV in the second, and that gain is counted. One that runs out of steps may have up to 50 meV left. The size correction (after Kumagai and Oba) uses a static permittivity of 23 to 27 by axis, from our DFT code's perturbation theory with r²SCAN. That functional gives this crystal a direct gap of only 0.32 eV, so the permittivity is a rough one, from a coarse k-mesh that avoids the points of high symmetry.", "VASP then ran HSE06 on three of the defect's structures and on the perfect cell, with the atoms held. Those are the states that were stable in r²SCAN or might become so, and the hybrid hasn't tested any other charge. The valence-band top is the perfect cell's highest level, moved by r²SCAN's step from its k-point to the true top, and the gap of 0.5 eV is HSE06's by our DFT code.", "As the Fermi level rises through the gap, the defect's charge goes from 0 to −1. (0/−1) is shallow: no deeper state of its hole was found, and a hydrogen-like model with a calculated band mass of 0.52 free-electron masses binds it by roughly 0.011 eV. No positive state was found to be stable in the gap (though the crossing (+1/−1) lies only 0.10 eV inside the valence band).", "Counting from the valence-band top, the study from r²SCAN's energies, in the same gap, has (0/−1) shallow, about 0.011 eV from the valence-band top by a hydrogen-like model.", "At a charge of −1, it has 4 Ca at 2.29 Å.", "In HSE06 some of the charge is in a band at a charge of 0, so that state is left out.", "These further numbers aren't settled. A state at a charge of 0 isn't counted, since some of the charge is in a band. If it is counted, then by HSE06's own states, at +1, 0 and −1, (0/−1) lies 0.40 eV inside the valence band. The energy of so spread a hole depends on the cell. At its one k-point, the perfect crystal's highest filled level lies 0.60 eV below the valence-band top, and the hole gains up to 0.12 eV by exchange with itself.", "The remaining notes are on the crystal's structure and ground state.", "In r²SCAN, a gap as narrow as this crystal's is often half the real one, or less."]}, "run_times": {"this_property": ["Our DFT code, r²SCAN single point (6 atoms, 64 k-points): 7 s on 4 vCPUs (Intel Xeon).", "Our DFT code, HSE06 single point with band energies, 6 runs (6 atoms, 108 k-points): from 31 s (bands at 4 k-points) to 97 s (bands at 6 k-points) on 16 vCPUs, summing to 6.1 min.", "Our DFT code, r²SCAN single point with band energies (6 atoms, 128 k-points, bands at 4 k-points): 9 s on 4 vCPUs (Intel Xeon).", "Our DFT code, r²SCAN DFPT permittivity and Born charges with their ground state (6 atoms, 75 k-points): 3.2 min on 4 vCPUs (Intel Xeon).", "Our DFT code, r²SCAN DFPT Γ-point phonons with their ground state (6 atoms, 75 k-points): 10 min on 4 vCPUs (Intel Xeon).", "pydefect, finite-size charge corrections, 14 runs: 2 to 3 s each on 4 vCPUs, summing to 31 s.", "Its runs, timed or not, include those on the perfect crystal, and the semilocal search for the defect's structures."]}}